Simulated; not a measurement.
{"formula": "TiS3", "space_group": "P2_1/m", "property": "the gap and the moments in a hybrid functional", "method": {"name": "a hybrid functional, starting from the crystal as relaxed in r²SCAN+rVV10", "program": "dft", "settings": {"hybrid": "PBE0"}, "run_in": "PBE0", "as_run": ["The DFT code calculated the crystal as relaxed in r²SCAN+rVV10, with no atom moved, in PBE0, which has 25% exact exchange at every range, with the rest of exchange and correlation from PBE."], "in_general": "Bands and any moments are made self-consistent in the hybrid from the ground state's magnetic order, with atoms held and without spin–orbit coupling. The less a crystal screens, the more exact exchange it needs. In our tests against 125 nonmagnetic solids' measured gaps, HSE06 was mostly nearer where PBE0 gave under 5 eV, which averaged 0.5 too wide. PBE0 was nearer above. Beyond 6.5 eV both fell short. The DFT code gives the levels and the moments, and our own scripts find the band edges among them."}, "notes": ["The DFT code calculated the crystal as relaxed in r²SCAN+rVV10, with no atom moved, in PBE0, which has 25% exact exchange at every range, with the rest of exchange and correlation from PBE."], "values": {"band_gap_by_PBE0_in_eV": 1.78}, "structure": {"cell": {"a": 4.996, "b": 3.402, "c": 8.818, "beta": 97.44}, "sites": [["Ti", "2e", 0.2155, 0.25, 0.3476], ["S", "2e", 0.0293, 0.25, 0.822], ["S", "2e", 0.6227, 0.25, 0.8254], ["S", "2e", 0.7381, 0.25, 0.4498]], "relaxed_in": "r²SCAN+rVV10", "starting_structure": "a measured one from the Crystallography Open Database"}, "notes_on_the_results": {"notes": ["Band gap (PBE0): 1.78 eV, indirect, from Γ to the zone-boundary point k = (0, 0, 0.5). The least direct gap is 1.80 eV, at the zone-boundary point k = (0, 0, 0.5). r²SCAN+rVV10's own gap is 0.48 eV, and its least direct gap is 0.51 eV. Here k is in the reciprocal axes of the conventional cell."]}, "run_times": {"this_calculation": ["PBE0 single point (8 atoms, 120 k-points): 48 s on 16 vCPUs (Intel Xeon).", "PBE0 single point with band energies (8 atoms, 120 k-points, bands at 2 k-points): 60 s on 16 vCPUs (Intel Xeon).", "Together these used 29 vCPU-minutes."]}}